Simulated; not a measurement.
{"formula": "C2H10Cl4CuN2", "space_group": "P2_1/c", "property": "effective masses", "method": {"name": "r²SCAN+rVV10 without spin–orbit coupling or phonons, as the bare bands' conductivity masses, averaged over each edge's carriers at 300 K", "program": "The DFT code and BoltzTraP2 26.3.1"}, "notes": ["The layers lie in the bc plane.", "A carrier's mass is the harmonic mean over directions.", "The distance to the next band is the least at one k-point, among the states within 0.1 eV of the edge.", "The moments are held in their order, which a real crystal may have lost at 300 K. Another order, even of nearly the same energy, can halve or double a heavy mass.", "Values are capped at 50 mₑ. A heavier mass is only rough, and the interpolation's noise can make it far too light.", "The remaining notes are on the crystal's structure and ground state.", "r²SCAN binds monovalent Cu in halides too weakly against divalent Cu and the metal, by 0.3 to 0.5 eV for each Cu atom in our tests against measurement. So it makes the real CuCl, CuBr and CuI unstable, and halides with less Cu too stable.", "Without a U, the gap in r²SCAN+rVV10 of a compound with moments on an open d shell can be several times too narrow.", "r²SCAN+rVV10 can choose the wrong magnetic order, or give one to a crystal that really has none."], "caution": "Some of these results are doubtful; see the notes after them.", "values": {"electron_mass_mₑ": 3.0, "electron_masses_by_direction_mₑ": {"along c": 2.0, "along b": 2.0, "normal to the bc plane": "over 50"}, "electron_mass_within_layers_mₑ": 2.0, "electron_density_of_states_mass_mₑ": 9.3, "effective_density_of_conduction_states_at_300_K_per_cm3": 7.1e+20, "distance_to_the_next_conduction_band_of_its_spin_eV": 0.0, "hole_mass_mₑ": 1.6, "hole_masses_by_direction_mₑ": {"along c": 1.1, "along b": 1.1, "normal to the bc plane": "over 50"}, "hole_mass_within_layers_mₑ": 1.1, "hole_density_of_states_mass_mₑ": 1.8, "effective_density_of_valence_states_at_300_K_per_cm3": 6.2e+19, "distance_to_the_next_valence_band_of_its_spin_eV": 0.12}, "structure": {"cell": {"a": 8.064, "b": 7.324, "c": 7.003, "beta": 88.11}, "sites": [["N", "4e", 0.2677, 0.023, 0.5004], ["H", "4e", 0.1779, 0.5467, 0.9269], ["H", "4e", 0.2398, 0.0127, 0.6446], ["H", "4e", 0.2611, 0.1602, 0.4658], ["H", "4e", 0.4324, 0.6973, 0.9994], ["H", "4e", 0.4501, 0.5522, 0.7968], ["Cu", "2a", 0, 0, 0], ["C", "4e", 0.4335, 0.5553, 0.952], ["Cl", "4e", 0.0345, 0.7132, 0.7358], ["Cl", "4e", 0.2836, 0.0395, 0.9725]], "relaxed_in": "r²SCAN+rVV10", "starting_structure": "a calculated one from the Materials Project"}, "ground_state": {"method": "r²SCAN+rVV10", "program": "dft", "energy_above_hull_meV_per_atom": 54, "magnetic_order": "antiferromagnetic"}, "notes_on_the_results": {"notes": ["Electrons: 2.03 mₑ along c, 2.03 along b and 140 normal to the bc plane, with a harmonic mean of 3.03. Within the layers the harmonic mean is 2.03. Their density-of-states mass, with all bands and valleys, is 9.27 mₑ. Two bands of one spin meet at the edge, to within 5 meV.", "Holes: 1.07 mₑ along c, 1.13 along b and 200 normal to the bc plane, with a harmonic mean of 1.64. Within the layers the mass runs from 1.07 mₑ along c to 1.13 along b, with a harmonic mean of 1.10. Their density-of-states mass, with all bands and valleys, is 1.83 mₑ. At the edge's own wavevector, the next band of its spin lies 0.18 eV lower. Among the states within 0.1 eV of the edge, that vertical distance falls to about 0.12 eV.", "The gap of these bands, 0.98 eV, is well under HSE06's, 2.74, but HSE06 can overstate the gaps of such compounds, so either may be the nearer.", "The magnetic cell is twice as large as the crystal's primitive cell. That folds the bands, so the next band can be the same one, brought from another wavevector."], "on_the_method": {"known_error": "We have no test on magnets or on bands as narrow as its electrons', whose masses depend strongly on the functional, and whose real carriers often hop as small polarons."}}, "run_times": {"this_property": ["r²SCAN+rVV10 single point with band energies, 9 runs (76 atoms, 48 k-points, spin-polarised): from 30 s (bands at 1 k-point) to 3.8 min (bands at 255 k-points) on 16 vCPUs (AMD EPYC), summing to 19 min.", "BoltzTraP2, band interpolation and Boltzmann transport (76 atoms, 10 bands, 457 irreducible k-points): 9 s on 4 vCPUs (AMD EPYC).", "Together these used 5.0 vCPU-hours."]}}